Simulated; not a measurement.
{"formula": "Y8Si3PS4", "space_group": "R-3m", "property": "plasma frequency and Fermi velocity", "method": {"name": "r²SCAN", "program": "The DFT code and BoltzTraP2 26.3.1", "known_error": "In our tests on 28 metals, its plasma frequencies missed the measured ones by 13% in the median and were mostly too high, most of all in the magnets Fe and FeSn, at 1.7 and 2.6 times the measured."}, "notes": ["BoltzTraP2 interpolated the bands from 65 irreducible k-points. The sums over the Fermi surface are at 300 K, without spin–orbit coupling. The plasma frequency is Drude's, unscreened. All electrons are taken to have one mean free path λ, which isn't calculated. Correlations that make electrons heavier are left out."], "values": {"plasma_frequency_eV": 2.9, "rms_fermi_velocity_1e5_m_per_s": 6.39, "resistivity_times_mean_free_path_1e-16_ohm_m2": 38.4, "lowest_plasma_frequency_eV": 2.82, "highest_plasma_frequency_eV": 2.94, "resistivity_times_mean_free_path_along_best_axis_1e-16_ohm_m2": 36.7, "resistivity_times_mean_free_path_along_worst_axis_1e-16_ohm_m2": 42.3}, "structure": {"cell": {"a": 8.055, "c": 19.754}, "sites": [["Y", "6c", 0, 0, 0.2488], ["Y", "18h", 0.1666, 0.8334, 0.5809], ["Si", "9d", 0.5, 0, 0.5], ["P", "3b", 0, 0, 0.5], ["S", "3a", 0, 0, 0], ["S", "9e", 0.5, 0, 0]], "relaxed_in": "r²SCAN", "starting_structure": "a calculated one from the Alexandria database"}, "ground_state": {"method": "r²SCAN", "program": "dft", "energy_above_hull_meV_per_atom": 28, "magnetic_order": "none"}, "notes_on_the_results": {"notes": ["The plasma frequency is 2.94 eV in the ab plane and 2.82 along c, with a root mean square of 2.90. On their own k-mesh, these sums have 0.18 states per eV and atom at the Fermi level.", "The resistivity times λ is 36.7 × 10⁻¹⁶ Ω m² in the ab plane and 42.3 along c, with a harmonic mean of 38.4."]}, "run_times": {"this_property": ["r²SCAN single point with band energies, 3 runs (16 atoms, 5×5×5 k-mesh): from 10 s (bands at 32 k-points) to 27 s (bands at 320 k-points) on 16 vCPUs (AMD EPYC), summing to 48 s.", "BoltzTraP2, band interpolation and Boltzmann transport, 2 runs (16 atoms): 3 s (5 bands, 65 irreducible k-points) and 4 s (4 bands, 32 irreducible k-points) on 4 vCPUs (Intel Xeon).", "Together these used 13 vCPU-minutes."]}}